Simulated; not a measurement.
{"film": "amorphous In–Ga–Zn oxide (In:Ga:Zn = 2:1:3)", "defect": "one H in an oxygen vacancy", "method": "Plane-wave PAW DFT in VASP 6.6.1, with the potentials In_d, Ga_d_GW, Zn, O and H, at 450 eV, in a periodic amorphous cell of about 72 metal atoms, made self-consistent at the one k-point (¼, ¼, ¼). Each run begins with a rough one in PBEsol, which in a charged cell gives a BRMIX warning, as it starts from neutral atoms. Every run is a single point at a structure that r²SCAN relaxed in our DFT code, in a cell that a learned potential had quenched. A defect's structure is a minimum from a search about one site. It needn't be the lowest there, nor its charge the stable one. The cell has one defect for about 100 O, and a uniform background cancels any charge. Its O are matched to the perfect film's by the least movement, which also names any vacant site, and a distance from the defect is from the nearest of that site and its H. r²SCAN and LAK are meta-GGAs, and HSE06 is a screened hybrid. A shift is a core electron's binding energy, as XPS sees it, less its element's mean in the perfect cell. An initial-state shift has no hole, and is that of the depth of r²SCAN's 1s level, for the metals too. A shift with the hole comes from the cost in total energy of taking an electron from one atom's O 1s, In 3d, Ga 2p or Zn 2p shell and out of the cell, while the valence electrons relax, without spin, and the atoms and the other core electrons are held. That cost less the 1s level's depth is set against its mean over eight O, or two atoms of that metal, drawn at random from the perfect cell, and the difference is added to the initial-state shift. A defect's cell is aligned with the perfect one on the levels of the half of the atoms that lie furthest from the defect. The atoms described are any hydroxyl's O, the nearest metal to any H on metal and, where electrons are trapped, the nearby metal or pair of metals whose spheres gain most s electrons in r²SCAN. Beside an H, those must also match the metals that hold the electrons in our DFT code. If that leaves no O or no metal, the most changed one is added, which is that within 4 Å whose 1s level the defect moves most, up or down. In, Ga and Zn count as bonded to O within 2.65, 2.35 and 2.5 Å, and to H within 2.45, 2.2 and 2.25, and H to O within 1.3.", "film's_making": "The film is modelled by 7 cubic, periodic and stoichiometric cells of 162 atoms, with no surface and no hydrogen of their own. A learned potential cooled each from a melt, at 10 K/ps from 1,900 to 700 K, at no pressure. 3 more of this film's cells were dropped for beginning to crystallise. r²SCAN relaxed the cells to zero pressure, though a cube keeps a shear stress of about 1 GPa, and aged them: it put a vacancy (neutral, and +2) or a proton at each O, or a hydride beside each metal atom, relaxed, undid that and relaxed again, and kept any form that was over 0.04 eV lower with no O–O or metal–metal bond. A wider search can still find lower ones. A sputtered or ALD film isn't made so, and its structure may differ.", "known_errors": "An initial-state shift can have the wrong sign beside a defect: in our first 450 or so defects, r²SCAN's hole added 0.4 to 1.0 eV at a hydroxyl, and took 0.3 to 1.0 eV from a metal with trapped electrons, 0.2 ± 0.1 from a hydride's metal and 0.1 ± 0.2 from an O beside a vacancy. Beside a charged defect that was alone, with no free carriers, the shifts would be roughly 0.2 eV higher for each positive charge and lower for each negative one, which can be 100% of them, and that isn't added. The few drawn atoms leave the zero of the shifts with a hole unsure by about 0.04 eV, or 8% of a shift of 0.5 eV. In five defects' cells, a cutoff of 600 eV or four k-points moved r²SCAN's shifts by at most 0.01 eV, or 2% of their mean size. Between gases, such shifts were within about 5% of those of PySCF with all electrons, though each metal had only two or three gases. No larger cell was tried, and no second code has repeated a film.", "lab_check": "Against hydroxyls' measured O 1s shifts in eight crystalline hydroxides and oxyhydroxides, r²SCAN's were 14% (0.16 eV) off on average, mostly too small, which passes our bar of 25%. LAK's and HSE06's were 12% off. In amorphous InGaZnO₄, ZnGa₂O₄ and ZnAl₂O₄, seven separations of O 1s from a metal's line, less the same in that metal's own oxide, were 92% (0.23 eV) off in r²SCAN, which misses that bar, though the sources themselves scatter by 0.1 to 0.3 eV. The shifts of metal–metal bonds in GaSe and InSe had the right sign and were 33% too small, but are too few for a test. No shift at a vacancy or a hydride was checked.", "series": "XPS shifts: single H atoms in oxygen vacancies in amorphous In–Ga–Zn oxide (In:Ga:Zn = 2:1:3)", "cell": {"name": "cell 4, site 109", "atoms_with_no_defect": "In24 Ga12 Zn36 O90", "side_Å": 12.63, "film's_density_g/cm³": 6.06}, "charge": "+1", "hydrogen_is": "H on metal", "metals_about_the_vacant_site_in_the_perfect_film": "GaZn3", "atoms_within_4_Å_of_the_defect_or_described_below,_by_their_numbers_in_this_cell,_xyz_in_Å": "the vacant site: -0.24 0.22 -0.25; H 161: 0.00 0.00 0.00; Zn 55: 1.59 0.05 -0.44; Zn 36: -0.13 -0.28 1.69; Zn 47: -2.27 -0.44 -1.20; O 89: -2.10 -0.29 1.78; O 150: -2.48 1.67 -1.05; O 113: 0.05 3.02 0.34; Ga 30: -1.11 2.90 -1.03; O 91: 2.68 -1.05 0.74; O 76: 0.20 -2.20 2.00; O 126: -1.37 -0.36 -2.96; O 151: 1.92 -0.60 -2.31; O 121: 0.33 1.31 2.78; O 135: 2.40 1.81 -0.77; Zn 50: -0.48 -3.08 0.39; O 102: -1.90 -2.39 -0.80; O 82: -0.13 2.62 -2.62; Ga 29: -0.44 2.86 2.08; O 130: 0.92 -3.24 -1.09; Zn 44: 0.39 -0.65 -3.66; In 5: -1.95 1.47 -3.55; Zn 64: 2.85 -2.72 -0.18; In 7: 2.06 2.10 -2.87; O 156: -2.27 2.67 2.11", "atoms": [{"line": "O 1s of atom 150", "is": "the most changed O within 4 Å", "neighbours_(and_how_many_O_each_metal_has)": "Ga at 1.84 Å (4 O), Zn at 2.13 Å (4 O), In at 2.24 Å (5 O), In at 2.57 Å (6 O)", "from_the_defect_Å": 2.79, "in_the_perfect_film": "Ga at 1.85 Å (4 O), Zn at 2.16 Å (5 O), In at 2.22 Å (5 O), In at 2.35 Å (6 O)", "moved_from_there_Å": 0.19, "initial-state_shift_in_r²SCAN_eV": 0.25, "of_which_the_change_from_the_perfect_film_eV": 0.29, "shift_with_the_hole_eV": {"r²SCAN": 0.22, "LAK": 0.26, "HSE06": 0.24}}, {"line": "Zn 2p of atom 55", "is": "the nearest metal to an H on metal", "neighbours": "O at 1.95, 1.96 and 2.00 Å; H at 1.66 Å; nearest metal Zn at 2.76 Å", "from_the_defect_Å": 1.66, "in_the_perfect_film": "O at 1.93, 1.97, 1.98 and 1.99 Å; nearest metal Zn at 2.96 Å", "moved_from_there_Å": 0.16, "initial-state_shift_in_r²SCAN_eV": 0.18, "of_which_the_change_from_the_perfect_film_eV": 0.53, "shift_with_the_hole_eV": {"r²SCAN": -0.21, "LAK": -0.28, "HSE06": -0.21}}], "other_atoms_within_4_Å": {"columns": "the atom (and its neighbours), its distance from the defect in Å, its initial-state shift in r²SCAN, and the change in that from the perfect film, in eV", "rows": ["Zn 36 (3 O and 1 H, was 4 O) 1.72 0.41 0.49", "Zn 47 (4 O, was 5 O) 2.34 0.21 0.45", "O 89 (GaZn2) 2.77 0.06 0.21", "O 113 (InGa2) 2.88 -0.02 -0.12", "Ga 30 (4 O) 2.93 -0.02 0.17", "O 91 (InZn2) 2.97 -0.35 -0.15", "O 76 (Zn4) 2.98 0.02 -0.08", "O 126 (InZn2, was In2Zn2) 3.00 -0.24 0.10", "O 151 (Zn4) 3.06 -0.18 0.03", "O 121 (InGaZn) 3.09 0.07 -0.03", "O 135 (In2Zn2) 3.10 -0.31 -0.07", "Zn 50 (4 O) 3.14 -0.14 0.09", "O 102 (In2Zn2) 3.14 0.17 0.08", "O 82 (In3Ga) 3.38 0.11 -0.04", "Ga 29 (4 O) 3.53 -0.29 -0.09", "O 130 (In2Zn3, was InZn3) 3.54 -0.27 0.13", "Zn 44 (4 O) 3.58 0.23 -0.03", "In 5 (6 O) 3.93 -0.16 0.09", "Zn 64 (4 O, was 5 O) 3.95 -0.09 0.14", "In 7 (6 O) 3.96 0.22 0.02", "O 156 (Ga2Zn) 3.97 0.31 -0.02"]}, "initial-state_shifts_in_r²SCAN_of_the_cell's_89_O": {"mean_change_from_the_perfect_film_of_the_13_within_4_Å_eV": 0.03, "greatest_eV": {"here": 0.75, "at_the_same_sites_in_the_perfect_film": 0.77}, "number_over_+0.8_eV": {"here": 0, "at_the_same_sites_in_the_perfect_film": 0}}, "rough_addition_to_the_shifts_beside_the_defect_if_it_were_alone,_with_no_background_or_free_carriers,_as_a_point_charge_in_the_film's_calculated_static_permittivity_eV": 0.18, "mean_seconds_for_one_hole_on_16_vCPUs,_with_the_last_two_starting_from_r²SCAN's_orbitals": {"the start in PBEsol": 282, "r²SCAN": 439, "LAK": 537, "HSE06": 2794}, "run_times": ["r²SCAN ground state, with core levels and field gradients, in VASP, 2 runs (162 atoms): 526 to 672 s each on 16 vCPUs (Intel Xeon).", "single points with a core hole in r²SCAN, then LAK, then HSE06, in VASP, 2 runs (162 atoms): 3,678 to 4,429 s each on 16 vCPUs (AMD EPYC).", "LAK ground state, with core levels and field gradients, in VASP (162 atoms): 1,352 s on 16 vCPUs (AMD EPYC).", "HSE06 ground state, with core levels and field gradients, in VASP (162 atoms): 3,131 s on 16 vCPUs (AMD EPYC)."]}